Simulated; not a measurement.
{"formula": "Au2Se", "space_group": "P4/nmm", "property": "one free layer's structure and bands, and the energy to peel it off the crystal", "method": {"name": "r²SCAN+rVV10, with HSE06 for the gap that is marked so", "program": "dft", "known_error": "In our tests its exfoliation energies lay within the wide scatter of measurements for three crystals and 35% under the one measurement for a fourth, the gaps of 11 monolayers were on average a fifth narrower than tunnelling spectra give on a substrate (which itself narrows them), and the ionisation energies of three dichalcogenides were within 0.15 eV of the usual values on a substrate, so that with the narrow gaps their affinities came out 0.4 to 0.6 eV too large, while wide-gap BN's ionisation energy was 1.5 eV too small. Those tests were all without HSE06."}, "notes": ["The layer's other figures leave out spin–orbit coupling.", "The layer was relaxed with about 14 Å of vacuum between its images, keeping its symmetry, and wasn't tested for distortions or unstable vibrations. Its cell is converged to about 0.3% by its stress, with any steps made between relaxations in fixed cells.", "The space group and the ground state are the bulk crystal's, as are the sizes of the errors in the later notes, though their warnings about the method hold for the layer too."], "caution": "Some of these results are doubtful; see the notes after them.", "values": {"exfoliation_energy_meV_per_Å2": 25.3, "exfoliation_energy_meV_per_atom": 137, "layer_band_gap_eV": 0.9, "layer_gap_is_direct": true, "layer_valence_top_at": "Γ", "layer_conduction_bottom_at": "Γ", "layer_band_gap_hse06_eV": 1.22, "layer_band_gap_with_spin_orbit_eV": 0.58, "layer_ionisation_energy_eV": 4.95, "layer_electron_affinity_eV": 4.05, "layer_magnetic_order": "none", "layer_thickness_between_outermost_nuclei_Å": 3.03, "layer_strain_when_freed_percent": -0.5, "layer_spacing_in_the_crystal_Å": 4.42, "shortest_contact_between_layers_Å": 3.54}, "structure": {"free_layer": {"layer_group_in_its_standard_setting": "p4/nmm", "cell": {"a": 5.679, "b": 5.679, "gamma": 90.0}, "columns": ["element", "x", "y", "height_Å"], "atoms": [["Au", 0.25, 0.25, 0.0], ["Au", 0.25, 0.75, 0.0], ["Au", 0.75, 0.25, 0.0], ["Au", 0.75, 0.75, 0.0], ["Se", 0.0, 0.0, -1.516], ["Se", 0.5, 0.5, 1.516]], "relaxed_in": "r²SCAN+rVV10"}, "bulk_crystal": {"origin_choice": 2, "cell": {"a": 5.706, "c": 4.421}, "sites": [["Au", "4d", 0, 0, 0], ["Se", "2c", 0.25, 0.25, 0.343]], "relaxed_in": "r²SCAN+rVV10", "starting_structure": "a calculated one from the Open Quantum Materials Database"}}, "ground_state": {"method": "r²SCAN+rVV10", "program": "dft", "energy_above_hull_meV_per_atom": 106, "magnetic_order": "none"}, "notes_on_the_results": {"notes": ["Where the edges lie is less sure than the gap, since other valleys may come close.", "In HSE06, by the DFT code, at the same positions and without spin–orbit coupling, the layer's gap is 1.22 eV, direct or nearly so. The crystal's gap in HSE06 is 0.33 eV.", "In the DFT code's r²SCAN+rVV10, the layer's gap is 0.58 eV with spin–orbit coupling and 0.90 eV without.", "The shortest contact between the crystal's layers is Au–Se, which may be partly a chemical bond, unlike those in the van der Waals crystals of our tests.", "The remaining notes are on the crystal's structure and ground state.", "The crystal's relaxation began in space group P2_1/m with 6 atoms in the primitive cell, and ended within 0.03 Å of the higher symmetry of space group P4/nmm.", "The ground state's bands, in r²SCAN+rVV10, touch or overlap only slightly, and that functional can close a real gap."]}, "run_times": {"this_property": ["r²SCAN+rVV10 single point, 7 runs (6 atoms, 1,500 k-points): 16 to 40 s each on 16 vCPUs (AMD EPYC), summing to 3.1 min.", "r²SCAN+rVV10 single point, 3 runs (6 atoms): from 13 s (36 k-points, cell with vacuum) to 15 s (100 k-points, cell with vacuum) on 4 vCPUs (AMD EPYC), summing to 42 s.", "r²SCAN+rVV10 relaxation in a fixed cell, 3 runs (6 atoms, 100 k-points, cell with vacuum, 4 steps): 10 to 15 s each on 16 vCPUs (AMD EPYC), summing to 38 s.", "r²SCAN+rVV10 single point with band energies, 6 runs (6 atoms, 36 k-points, cell with vacuum): from 14 s (bands at 5 k-points) to 30 s (bands at 42 k-points) on 4 vCPUs (AMD EPYC), summing to 1.9 min.", "HSE06 single point with band energies (6 atoms, 36 k-points, bands at 1 k-point): 19 s on 32 vCPUs (AMD EPYC).", "HSE06 single point with band energies (6 atoms, 112 k-points, bands at 6 k-points): 19 s on 16 vCPUs (AMD EPYC).", "r²SCAN+rVV10+SOC single point with band energies, 2 runs (6 atoms, 18 k-points): 11 s (bands at 9 k-points) and 18 s (with a search for the band edges over many further k-points) on 16 vCPUs (AMD EPYC).", "Together these used 94 vCPU-minutes."]}}